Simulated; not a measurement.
{"formula": "Zn2MoO4(TeO3)", "space_group": "P2_1", "property": "point defect", "of": {"defect": "Zn on Te's site"}, "method": {"name": "HSE06 supercell at one k-point, with the atoms held where r²SCAN left them after a search in PBEsol, and corrected for its size", "program": "VASP 6.6.1, with our DFT code for the band gap and the permittivities, and pydefect 0.10.1 for the correction", "known_error": "This sort of defect wasn't checked systematically, but donors' levels deeper than 0.1 eV were 0.3 eV from measured ones on average, and anion vacancies' 0.5 eV; it binds localised holes less deeply than our study in r²SCAN, by up to 2 eV in the widest gaps."}, "notes": ["Charges from +4 to −2 were calculated, in a supercell of 66 atoms whose images lie 9.6 Å apart. There, at one mean-value k-point, away from Γ, VASP relaxed 29 defect structures with PBEsol, and then, with r²SCAN, the best at each charge that the defect held. A relaxation stops, often at its first step in the second functional, once it is predicted to gain under 4 meV more in the first or 8 meV in the second, and that gain is counted. One that runs out of steps may have up to 50 meV left. The size correction (after Kumagai and Oba) uses a static permittivity of 9.0 to 11.9 by axis.", "Only the nearest neighbours are listed, so longer bonds may be left out.", "In such a compound of Mo, HSE06's gap may be too wide as well as too narrow, and the levels' depths err with it.", "The remaining notes are on the crystal's structure and ground state.", "In a wide-gap oxide of Ti, V, Nb, Ta, Mo or W, the gap in r²SCAN is typically 0 to 15% below the measured edge of absorption, by our tests."], "caution": "Some of these results are doubtful; see the notes after them.", "structure": {"cell": {"a": 5.163, "b": 8.43, "c": 7.267, "beta": 99.53}, "sites": [["Zn", "2a", 0.0233, 0, 0.2616], ["Zn", "2a", 0.4476, 0.176, 0.9859], ["Mo", "2a", 0.4227, 0.67, 0.4832], ["Te", "2a", 0.0141, 0.8886, 0.8574], ["O", "2a", 0.1882, 0.346, 0.954], ["O", "2a", 0.2057, 0.6972, 0.8689], ["O", "2a", 0.2212, 0.5204, 0.5522], ["O", "2a", 0.2454, 0.8484, 0.4473], ["O", "2a", 0.2522, 0.9891, 0.0487], ["O", "2a", 0.2872, 0.1935, 0.3453], ["O", "2a", 0.4966, 0.1096, 0.7337]], "relaxed_in": "r²SCAN", "starting_structure": "a measured one from the Crystallography Open Database"}, "values": {"host_band_gap_eV": 4.8, "stable_charges": null, "transition_levels": [{"charges": "+3/+1", "above_valence_band_eV": 1.27, "below_conduction_band_eV": 3.53}, {"charges": "+1/-2", "above_valence_band_eV": null, "below_conduction_band_eV": null}]}, "ground_state": {"method": "r²SCAN", "program": "our DFT code", "energy_above_hull_meV_per_atom": 0, "magnetic_order": "none"}, "notes_on_the_results": {"notes": ["VASP then ran HSE06 on eight of the defect's structures and on the perfect cell, with the atoms held. Those are the states that were stable in r²SCAN or might become so, and the hybrid hasn't tested any other charge. The valence-band top is the perfect cell's highest level, moved by r²SCAN's step from its k-point to the true top, and the gap of 4.8 eV is HSE06's by our DFT code. These values leave out spin–orbit coupling, which hardly changes the ground state's gap.", "The study in r²SCAN has these doubts. The closed shell at a charge of 0 came out unstable beside a stable open one, from whose structure it wasn't started. So a lower form or spin of it may have been missed, and its energy and levels aren't settled. That charge may be the lowest in mid-gap, so the energy there isn't settled. By this method a hole also traps itself in the perfect crystal, by 0.62 eV, so no more than the rest of its depth binds it to the defect. The hybrid ran only on its structures, so a level beside a charge of 0 isn't settled here either.", "As the Fermi level rises through the gap, the defect's charge seems to go from +3 to +1, then −2. (+3/+1) lies 1.27 eV above the valence-band top and 3.53 eV below the conduction-band bottom. It takes more than one electron at once, but there the charge +2 lies 0.10 eV higher, so near that a negative U isn't shown. (+1/−2) isn't settled, and came out 2.41 eV above the valence-band top and 2.39 eV below the conduction-band bottom. It takes more than one electron at once (negative U), and there the charge 0 lies 0.20 eV higher and −1 lies 0.17 eV higher.", "Counting from the valence-band top, the study from r²SCAN's energies, in the same gap, has (+3/+2) at 0.87 eV; (+2/+1) at 1.31 eV; (+1/−1) unsettled at 1.97 eV; (−1/−2) at 2.65 eV. That study's energy at a charge of −1 isn't plain r²SCAN's, whose self-interaction tends to spread a carrier. The trapped hole's energy is taken from its orbital, as calculated in the same structure without that carrier. Not all of that study's levels are settled.", "At a charge of −2, it has 3 O at 1.87 to 1.92 Å, where Te had 3 O at 1.89 Å, and lies 0.5 Å off the site. At a charge of +1, with one unpaired electron and 96% of the atoms' spin on two O, it has 5 O at 1.96 to 2.09 Å, where Te had 3 O at 1.89 Å (of which 1 O is now 3.04 Å away), and lies 1.3 Å off the site, and one O atom has moved 1.6 Å towards the defect's site, and two O have formed a bond of 1.35 Å. At a charge of +3, with one unpaired electron and 89% of the atoms' spin on two O, it has 4 O at 1.92 to 2.04 Å, where Te had 3 O at 1.89 Å (of which 2 O are now 2.55 to 3.58 Å away), and lies 1.7 Å off the site, and 2 O atoms have moved 1.1 Å off their sites, and two O have formed a bond of 1.32 Å.", "At a charge of +2, HSE06 leaves a force of 2.6 eV/Å, net of any in the perfect cell, on an atom of a localised state that misses being stable by 0.10 eV, so that state might gain up to some tenths of an eV by relaxing. With self-interaction taken out, the study in r²SCAN traps a hole 2.65 eV from the valence-band top, at a charge of −1. Methods can differ by half an eV or more on such a carrier, even on one structure."]}, "run_times": {"this_property": ["Our DFT code, r²SCAN single point (22 atoms, 36 k-points): 15 s on 4 vCPUs (AMD EPYC).", "Our DFT code, HSE06 single point with band energies (22 atoms, 20 k-points, bands at 1 k-point): 78 s on 16 vCPUs (AMD EPYC).", "Our DFT code, r²SCAN single point with band energies (22 atoms, 72 k-points, bands at 4 k-points): 12 s on 16 vCPUs (AMD EPYC).", "Our DFT code, r²SCAN DFPT Γ-point phonons, permittivity and Born charges with their ground state (22 atoms, 36 k-points, further k-points of its own for the field's response): 92 s on 16 vCPUs (AMD EPYC).", "pydefect, finite-size charge corrections, 46 runs: 2 to 5 s each on 4 vCPUs, summing to 1.9 min.", "Its runs, timed or not, include those on the perfect crystal, and the semilocal search for the defect's structures."]}}